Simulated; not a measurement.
{"formula": "SrBeGe2O6", "space_group": "C2/c", "property": "band gap", "method": {"name": "HSE06, without phonons or spin–orbit coupling, but for the values that name the coupling", "program": "dft", "known_error": "In our tests on crystals other than halides to which it gave 4 to 6 eV, HSE06 missed 14 measured band gaps by 0.4 eV on average, nearly always too narrow, and 28 edges of absorption by as much, either way."}, "notes": ["Coordinates of k are in the reciprocal axes of the conventional cell."], "values": {"band_gap_eV": 5.06, "gap_type": "indirect", "valence_top_at": "zone-boundary point k = (0, 1, 0)", "conduction_bottom_at": "Γ", "least_direct_gap_eV": 5.18, "least_direct_gap_at": "Γ", "band_gap_with_spin_orbit_eV": 5.06}, "structure": {"cell": {"a": 10.526, "b": 9.489, "c": 5.946, "beta": 117.74}, "sites": [["Sr", "4e", 0, 0.1505, 0.25], ["Be", "4e", 0, 0.8064, 0.25], ["Ge", "8f", 0.2032, 0.421, 0.1389], ["O", "8f", 0.0991, 0.2748, 0.0097], ["O", "8f", 0.1105, 0.0885, 0.7027], ["O", "8f", 0.1633, 0.4473, 0.4021]], "relaxed_in": "r²SCAN", "starting_structure": "a calculated one from the Alexandria database"}, "ground_state": {"method": "r²SCAN", "program": "dft", "energy_above_hull_meV_per_atom": 59, "band_gap_eV": 3.87, "magnetic_order": "none"}, "notes_on_the_results": {"notes": ["Spin–orbit coupling doesn't change the gap in r²SCAN on this structure, and so is taken not to change HSE06's."]}, "run_times": {"this_property": ["HSE06 single point with band energies (20 atoms, 24 k-points, bands at 3 k-points): 20 s on 16 vCPUs (Intel Xeon).", "r²SCAN+SOC single point with band energies (20 atoms, 36 k-points, with a search for the band edges over many further k-points): 21 s on 16 vCPUs (Intel Xeon).", "Together these used 11 vCPU-minutes.", "Of these, the runs added for a study of the band edges with spin–orbit coupling (methods run: r²SCAN+SOC) used 5.6 vCPU-minutes.", "A calculation may also rest on runs that weren't added for it."]}}